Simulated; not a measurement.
{"formula": "Ba2MgGa3", "space_group": "Cm", "property": "plasma frequency and Fermi velocity", "method": {"name": "r²SCAN", "program": "The DFT code and BoltzTraP2 26.3.1", "known_error": "In our tests on 28 metals, its plasma frequencies missed the measured ones by 13% in the median and were mostly too high, most of all in the magnets Fe and FeSn, at 1.7 and 2.6 times the measured."}, "notes": ["BoltzTraP2 interpolated the bands from 352 irreducible k-points. The sums over the Fermi surface are at 300 K, without spin–orbit coupling. The plasma frequency is Drude's, unscreened. All electrons are taken to have one mean free path λ, which isn't calculated. Correlations that make electrons heavier are left out."], "values": {"plasma_frequency_eV": 2.83, "rms_fermi_velocity_1e5_m_per_s": 3.96, "resistivity_times_mean_free_path_1e-16_ohm_m2": 25.5, "lowest_plasma_frequency_eV": 2.69, "highest_plasma_frequency_eV": 3.0, "resistivity_times_mean_free_path_along_best_axis_1e-16_ohm_m2": 22.7, "resistivity_times_mean_free_path_along_worst_axis_1e-16_ohm_m2": 28.9}, "structure": {"cell": {"a": 11.536, "b": 4.975, "c": 8.004, "beta": 133.67}, "sites": [["Ba", "2a", 0, 0, 0], ["Ba", "2a", 0.5015, 0, 0.3805], ["Mg", "2a", 0.6678, 0, 0.9426], ["Ga", "2a", 0.1823, 0, 0.7752], ["Ga", "2a", 0.3181, 0, 0.6072], ["Ga", "2a", 0.8363, 0, 0.4447]], "relaxed_in": "r²SCAN", "starting_structure": "a calculated one, made by putting other elements into a structure from the Materials Project or the Crystallography Open Database and relaxing it with the learned potential PET-OMat"}, "ground_state": {"method": "r²SCAN", "program": "dft", "energy_above_hull_meV_per_atom": 56, "magnetic_order": "none"}, "notes_on_the_results": {"notes": ["The plasma frequency is 3.00 eV at 18° from a, 2.81 along b and 2.69 at 18° from the normal to the ab plane, with a root mean square of 2.83. On their own k-mesh, these sums have 0.54 states per eV and atom at the Fermi level.", "The resistivity times λ is 22.7 × 10⁻¹⁶ Ω m² at 19° from a, 25.6 along b and 28.9 at 19° from the normal to the ab plane, with a harmonic mean of 25.5."]}, "run_times": {"this_property": ["r²SCAN single point with band energies, 3 runs (6 atoms, 288 k-points): from 11 s (bands at 137 k-points) to 18 s (bands at 320 k-points) on 16 vCPUs, summing to 40 s.", "BoltzTraP2, band interpolation and Boltzmann transport, 2 runs (6 atoms, 4 bands): 3 s (137 irreducible k-points) and 4 s (352 irreducible k-points) on 4 vCPUs (AMD EPYC).", "Together these used 11 vCPU-minutes."]}}